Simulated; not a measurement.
{"formula": "LaScGe", "space_group": "I4/mmm", "property": "plasma frequency and Fermi velocity", "method": {"name": "r²SCAN", "program": "The DFT code and BoltzTraP2 26.3.1", "known_error": "In our tests on 28 metals, its plasma frequencies missed the measured ones by 13% in the median and were mostly too high, most of all in the magnets Fe and FeSn, at 1.7 and 2.6 times the measured."}, "notes": ["BoltzTraP2 interpolated the bands from 157 irreducible k-points. The sums over the Fermi surface are at 300 K, without spin–orbit coupling. The plasma frequency is Drude's, unscreened. All electrons are taken to have one mean free path λ, which isn't calculated. Correlations that make electrons heavier are left out.", "These are the figures of the magnetic order that is given, and can change much with that order.", "The remaining notes are on the crystal's structure and ground state.", "r²SCAN can give a metal moments that are too large, or that the real one lacks, and can choose the wrong order."], "structure": {"cell": {"a": 4.371, "c": 16.371}, "sites": [["La", "4e", 0, 0, 0.1771], ["Sc", "4c", 0, 0.5, 0], ["Ge", "4e", 0, 0, 0.3819]], "relaxed_in": "r²SCAN", "starting_structure": "a calculated one from the Materials Project"}, "values": {"plasma_frequency_eV": 2.07, "rms_fermi_velocity_1e5_m_per_s": 2.91, "resistivity_times_mean_free_path_1e-16_ohm_m2": 35.0, "lowest_plasma_frequency_eV": 1.38, "highest_plasma_frequency_eV": 2.34, "resistivity_times_mean_free_path_along_best_axis_1e-16_ohm_m2": 27.5, "resistivity_times_mean_free_path_along_worst_axis_1e-16_ohm_m2": 77.6, "spin_polarisation_of_current_percent": 55}, "ground_state": {"method": "r²SCAN", "program": "dft", "energy_above_hull_meV_per_atom": 0, "magnetic_order": "ferromagnetic"}, "notes_on_the_results": {"notes": ["The plasma frequency is 2.34 eV in the ab plane and 1.38 along c, with a root mean square of 2.07.", "The resistivity times λ is 27.5 × 10⁻¹⁶ Ω m² in the ab plane and 77.6 along c, with a harmonic mean of 35.0.", "The mean plasma frequency is 1.82 eV for the majority spin and 0.98 eV for the minority spin, which add in squares. In these sums the two spins have 0.41 and 0.09 states per eV and atom, with root-mean-square velocities of 2.84 and 3.23 × 10⁵ m/s. With one relaxation time, the current's spin polarisation is 55%, in favour of the majority spin."]}, "run_times": {"this_property": ["r²SCAN single point with band energies, 3 runs (6 atoms, 576 k-points, spin-polarised): from 12 s (bands at 157 k-points) to 42 s (bands at 320 k-points) on 16 vCPUs, summing to 83 s.", "BoltzTraP2, band interpolation and Boltzmann transport, 2 runs (6 atoms, 11 bands): 4 s (60 irreducible k-points) and 5 s (157 irreducible k-points) on 4 vCPUs (AMD EPYC).", "Together these used 23 vCPU-minutes."]}}